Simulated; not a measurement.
{"formula": "Al2SiO4(OH)2", "space_group": "Pnma", "property": "the elastic constants, and the bulk, shear and Young's moduli", "method": {"name": "small strains, starting from the crystal as relaxed in PBE", "program": "our DFT code", "run_in": "PBE", "as_run": ["Our DFT code strained the relaxed crystal, in PBE."], "in_general": "The cell is strained slightly along each independent direction, its atoms are relaxed, and the elastic constants are read from the stresses, in the ground state's own method and magnetic order. The moduli are Hill's means for a dense polycrystal at 0 K. They say how a perfect crystal gives at first, and nothing of when it yields or breaks. Our DFT code, VASP or ABINIT gives the forces and stresses, and our own scripts fit the constants to them. Outside our DFT code they also relax the atoms, and they correct VASP's stress for its cutoff.", "caveats": ["The real crystal has each H in one of two places at random. This is an ordered model of it."]}, "notes": ["Our DFT code strained the relaxed crystal, in PBE."], "caution": "Some of these results are doubtful; see the notes after them.", "structure": {"cell": {"a": 9.047, "b": 8.646, "c": 4.718}, "sites": [["Al", "8d", 0.1305, 0.0807, 0.0958], ["H", "8d", 0.2213, 0.1344, 0.5525], ["Si", "4c", 0.4398, 0.25, 0.8961], ["O", "4c", 0.0311, 0.25, 0.2985], ["O", "4c", 0.2552, 0.25, 0.9315], ["O", "8d", 0.0077, 0.5956, 0.2102], ["O", "8d", 0.2486, 0.5615, 0.9071]], "relaxed_in": "PBE", "starting_structure": "a calculated one from the Open Quantum Materials Database"}, "values": {"bulk_modulus_in_GPa": null, "shear_modulus_in_GPa": null, "Young's_modulus_in_GPa": null}, "notes_on_the_results": {"notes": ["Stiffness: a strain of about 1% moves atoms by up to 0.73 Å, too far for the stresses to be taken as linear in it, so there are no reliable elastic constants. The crystal is very soft along that motion, or unstable. Atoms of the site H move furthest, one of them roughly along [110], under the strain ε₁ = −1%, ε₄ = −1.5% (x along a and y in the plane of a and b).", "A linear fit to the stresses all the same gives, in GPa, C₁₁ = 251, C₁₂ = 32.6, C₁₃ = 162, C₂₂ = 253, C₂₃ = 63.0, C₃₃ = 251, C₄₄ = 84.4, C₅₅ = 112, C₆₆ = 88.7 (atoms relaxed under strains of about 1%, x along a and y in the plane of a and b). Hill's mean of those gives a bulk modulus of 139 GPa and a shear modulus of 84.4 GPa. These numbers may be far off, and don't count as results."]}, "run_times": {"this_calculation": ["Our DFT code, PBE relaxation in a fixed cell for the elastic constants, 6 runs (44 atoms, 54 k-points): from 16 s to 51 s (both of those: 7 steps) on 16 vCPUs, summing to 2.7 min."]}}